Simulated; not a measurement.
{"formula": "Zr3Ni2In3", "space_group": "P-62m", "property": "plasma frequency and Fermi velocity", "method": {"name": "r²SCAN", "program": "The DFT code and BoltzTraP2 26.3.1", "known_error": "In our tests on 28 metals, its plasma frequencies missed the measured ones by 13% in the median and were mostly too high, most of all in the magnets Fe and FeSn, at 1.7 and 2.6 times the measured."}, "notes": ["BoltzTraP2 interpolated the bands from 120 irreducible k-points. The sums over the Fermi surface are at 300 K, without spin–orbit coupling. The plasma frequency is Drude's, unscreened. All electrons are taken to have one mean free path λ, which isn't calculated. Correlations that make electrons heavier are left out."], "values": {"plasma_frequency_eV": 2.9, "rms_fermi_velocity_1e5_m_per_s": 3.14, "resistivity_times_mean_free_path_1e-16_ohm_m2": 19.3, "lowest_plasma_frequency_eV": 2.24, "highest_plasma_frequency_eV": 3.9, "resistivity_times_mean_free_path_along_best_axis_1e-16_ohm_m2": 11.8, "resistivity_times_mean_free_path_along_worst_axis_1e-16_ohm_m2": 28.3}, "structure": {"cell": {"a": 7.218, "c": 3.384}, "sites": [["Zr", "3f", 0.4209, 0, 0], ["Ni", "2d", "1/3", "2/3", 0.5], ["In", "3g", 0.7626, 0, 0.5]], "relaxed_in": "r²SCAN", "starting_structure": "a calculated one from the Alexandria database"}, "ground_state": {"method": "r²SCAN", "program": "dft", "energy_above_hull_meV_per_atom": 34, "magnetic_order": "none"}, "notes_on_the_results": {"notes": ["The plasma frequency is 2.24 eV in the ab plane and 3.90 along c, with a root mean square of 2.90. On their own k-mesh, these sums have 0.63 states per eV and atom at the Fermi level.", "The resistivity times λ is 28.3 × 10⁻¹⁶ Ω m² in the ab plane and 11.8 along c, with a harmonic mean of 19.3."]}, "run_times": {"this_property": ["r²SCAN single point with band energies, 2 runs (8 atoms, 432 k-points): 24 s (bands at 64 k-points) and 47 s (bands at 120 k-points) on 4 vCPUs.", "r²SCAN single point with band energies (8 atoms, 432 k-points, bands at 320 k-points): 18 s on 16 vCPUs (AMD EPYC).", "BoltzTraP2, band interpolation and Boltzmann transport, 2 runs (8 atoms): 4 s (6 bands, 64 irreducible k-points) and 4 s (7 bands, 120 irreducible k-points) on 4 vCPUs (AMD EPYC).", "Together these used 10 vCPU-minutes."]}}